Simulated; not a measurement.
{"formula": "La2MnSnO6", "space_group": "R-3", "property": "Mössbauer parameters", "of": {"nucleus": "119Sn"}, "method": {"name": "r²SCAN", "program": "dft", "known_error": "In our tests its isomer shifts missed 27 measured ones by 0.12 mm/s on average, and its splittings were typically a quarter off, and too large for tin(II)."}, "notes": ["Those differ slightly, which adds to the error of any difference between the runs, and can by itself fail a check.", "The parameters are for atoms at rest. Velocities are for the γ ray of 23.87 keV. They are calculated without the U, on the structure and in the magnetic order that r²SCAN+U gave. The splitting has the sign of eQVzz, for the excited level's tabulated quadrupole moment Q of −132 mb (Stone, IAEA, INDC(NDS)-0833, 2021).", "The hyperfine field rests on the calculated magnetic order, leaves out its orbital and dipolar parts, and isn't given as a value. At Sb in Pd₂MnSb it was 15% too large (Phys. Rev. C 13, OSTI 7362589).", "The isomer shift is against CaSnO₃ or SnO₂, from the density at the nucleus by a straight line that is fitted to the measured shifts of 27 sites. How well it ranks similar crystals hasn't been tested.", "Spin–orbit coupling is left out, which can move the gradients at and beside Sn. In our tests it moved some heavy elements' by next to nothing, and Bi's in Bi₂Se₃ by over half.", "The gradients are those of the magnetic state, whose order, uneven filling of the orbitals or slight distortion can give a site a gradient or an asymmetry that the structure's symmetry forbids.", "The remaining notes are on the crystal's structure and ground state.", "In our tests on oxides of divalent Mn or Ni, the gap in r²SCAN with a U was mostly too narrow, by up to 1.8 eV.", "r²SCAN+U can choose the wrong magnetic order, or give one to a crystal that really has none."], "values": {"sites": {"Sn": {"isomer_shift_mm_per_s": 0.2, "quadrupole_splitting_mm_per_s": -0.1, "Vzz_1e21_V_per_m2": 1.24, "asymmetry": 0.01, "Vzz_axis": "along c", "contact_hyperfine_field_T": null}}}, "structure": {"cell": {"a": 5.813, "c": 13.836}, "sites": [["La", "6c", 0, 0, 0.2534], ["Mn", "3a", 0, 0, 0], ["Sn", "3b", 0, 0, 0.5], ["O", "18f", 0.0141, 0.4136, 0.2507]], "relaxed_in": "r²SCAN+U (U = 1.7 eV on Mn)", "starting_structure": "a calculated one from the Alexandria database"}, "ground_state": {"method": "r²SCAN+U", "program": "dft", "energy_above_hull_meV_per_atom": 20, "magnetic_order": "antiferromagnetic"}, "notes_on_the_results": {"notes": ["At Sn the calculation gives a contact hyperfine field of size 16.4 T.", "By Löwdin's projections, Sn's valence shell holds 0.81 s and 1.56 p electrons, of which the p orbital along the axis of Vzz holds 0.52 electrons, and the two across it 0.52 each on average. These counts move charge from anions to cations, so they compare only between sites with like neighbours, and to about 0.03 electron. In our tests an imbalance of under 0.2 electron followed the gradient poorly. In a few test crystals an s electron was worth about +3.6 mm/s of shift, and a p electron −0.4."]}, "run_times": {"this_property": ["r²SCAN single point, 2 runs (20 atoms, spin-polarised): 12 s (36 k-points) and 19 s (150 k-points) on 16 vCPUs (AMD EPYC).", "r²SCAN single point with electric field gradients (20 atoms, 150 k-points, spin-polarised): 43 s on 16 vCPUs (AMD EPYC).", "r²SCAN single point (20 atoms, 150 k-points, spin-polarised): 52 s on 16 vCPUs (AMD EPYC).", "Together these used 34 vCPU-minutes."]}}